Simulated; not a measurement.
{"formula": "La2Ir3Sn", "space_group": "R-3m", "property": "optical response and colour of a metal", "method": {"name": "r²SCAN", "program": "dft", "known_error": "In our tests on 21 metals, its reflectance near 633 nm missed the measured one by 4 percentage points in the median, but by 19 to 28 in copper, TiN and AuAl₂, and in an earlier test by 38 in VN."}, "notes": ["The spectrum is that of independent particles, without local fields or spin–orbit coupling. The free electrons' damping isn't calculated, but taken as 0.1 eV. The transitions between bands are smeared by 0.1 eV, and their lifetimes, which would smooth peaks and dips, are left out.", "A reflectance is a flat surface's at normal incidence, and the colour is that of its mirror reflection in daylight. They and ε are means over polarisations. The film is free-standing and has that mean ε, and the sunlight is AM1.5G. The sphere is far smaller than the wavelength, and a value for a range is a mean over photon energy.", "r²SCAN misplaces the f levels of La, so the transitions from or to them are unreliable.", "The lowest plasmon is taken as the first energy at which ε₁ rises through zero with an ε₂ under 2, or under 5 if that zero is sharp. The strongest peak of energy loss can lie far higher. Over 8 eV ε₁ often grazes zero, so the plasmon can be many eV wide, and another zero could have counted. Its energy hasn't been tested against measurement."], "structure": {"cell": {"a": 5.779, "c": 12.737}, "sites": [["La", "6c", 0, 0, 0.3753], ["Ir", "9d", 0.5, 0, 0.5], ["Sn", "3a", 0, 0, 0]], "relaxed_in": "r²SCAN", "starting_structure": "a guess, made by putting other elements into a known structure and scaling its cell"}, "values": {"unscreened_plasma_energy_of_free_electrons_eV": 4.1, "least_unscreened_plasma_energy_over_polarisations_eV": 3.58, "polarisation_of_plasmon_and_onset": "along c", "lowest_plasmon_eV": 12.88, "interband_onset_eV": null, "reflectance_percent": {"450 nm": 51, "550 nm": 52, "633 nm": 56, "650 nm": 57}, "permittivity_at_633_nm": {"ε1": -1.5, "ε2": 22}, "interband_ε2": {"0.5 eV": 82, "0.75 eV": 49, "1 eV": 30, "1.25 eV": 30, "1.5 eV": 27, "2 eV": 21, "3 eV": 15, "5 eV": 9.2}, "plasmonic_quality_−ε1/ε2_at_633_nm": 0.07, "colour_CIELAB": {"L*": 78, "a*": 3, "b*": 2, "C*": 3}, "sunlight_absorbed_by_an_opaque_piece_percent": 41, "daylight_through_a_10_nm_film_percent": 24, "width_of_hyperbolic_range_eV": 0.0, "absorption_of_a_small_sphere_in_water_um2_per_um3": {"400 to 700 nm": 15, "700 to 1350 nm": 4.5}, "mean_interband_ε2_from_800_to_2500_nm": 40}, "ground_state": {"method": "r²SCAN", "program": "dft", "energy_above_hull_meV_per_atom": 110, "magnetic_order": "none"}, "notes_on_the_results": {"notes": ["The free electrons' plasma energy is 4.10 eV (3.6 across c and 5.0 along c). The plasmon is given for light polarised along c, where the crystal conducts best. That polarisation's ε₁ first rises through zero at 2.14 eV, but with an ε₂ of 13 that is too damped to count as a plasmon. The lowest zero that is sharp, or has little loss, is the plasmon at 12.88 eV.", "For light polarised along c, the ε₂ of the transitions between bands is already over 1 at 0.3 eV, the lowest energy that is looked at, so no onset is given. A clear window, in which it stays under 1 just above the plasmon, is looked for only where the plasmon lies under 5 eV.", "At 633 nm, depending on the polarisation, it reflects 58% across c and 53% along c, a contrast of 6 points by the unrounded values.", "The absorption of a small sphere of it in water has no strong, clear peak between 0.5 and 5 eV, but rises to 53 μm² per μm³ by 5 eV. The sphere's plasmon needs ε₁ near −3.5 and a small ε₂.", "From 0.86 eV to 1.92 eV, ε₁ is negative for one polarisation and positive for another, and that is the widest of several such stretches. But to count as hyperbolic it has to be larger in size than ε₂ in both, and no such range is 0.05 eV wide. Within that stretch it comes nearest at 1.12 eV, where ε is 11 + 30i across c and −32 + 30i along c."]}, "run_times": {"this_property": ["r²SCAN single point with independent-particle optics (6 atoms, 8×8×8 k-mesh, 120 bands, k·p interpolation between the k-points): 90 s on 4 vCPUs (AMD EPYC)."]}}